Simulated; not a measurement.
{"formula": "Li2Ga2GeS6", "space_group": "Fdd2", "property": "refractive index and optical absorption", "method": {"name": "r²SCAN by independent particles, moved to HSE06's gap, without excitons, local fields, phonons or spin–orbit coupling", "program": "dft", "known_error": "In our tests on 54 crystals with direct gaps over 1.2 eV, it missed the refractive index measured below the gap by 3% on average, while Abbe numbers were about a quarter too high, and absorption near the edge was often only half the measured."}, "notes": ["The onsets share the error of HSE06's gap. In our tests on 150 semiconductors to which it gave 1 to 4 eV, HSE06 missed the measured gap by 0.3 eV on average, and was up to about 1 eV too narrow in ionic ones.", "The remaining notes are on the crystal's structure and ground state.", "The gap in r²SCAN is typically 20 to 30% too narrow, by our tests."], "values": {"refractive_index_at_long_wavelengths": 2.19, "electronic_permittivity": 4.79, "refractive_index_at_589_nm": 2.27, "refractive_index_at_589_nm_by_polarisation": {"along a": 2.29, "along b": 2.26, "along c": 2.27}, "birefringence_at_long_wavelengths": 0.026, "birefringence_at_589_nm": 0.029, "abbe_number": 19, "onset_of_direct_absorption_at_1_per_μm_eV": 3.91, "onset_above_band_gap_eV": 0.17, "onset_of_direct_absorption_at_10_per_μm_eV": 4.22, "direct_absorption_at_589_nm_per_μm": 0, "efficiency_of_an_ideal_solar_cell_0.5_μm_thick_by_direct_absorption_percent": 0.1}, "structure": {"cell": {"a": 12.245, "b": 22.861, "c": 6.861}, "sites": [["Li", "16b", 0.0824, 0.2035, 0], ["Ga", "16b", 0.1108, 0.1161, 0.5563], ["Ge", "8a", 0, 0, 0.2645], ["S", "16b", 0.0574, 0.427, 0.5796], ["S", "16b", 0.067, 0.3685, 0.1062], ["S", "16b", 0.1022, 0.2735, 0.692]], "relaxed_in": "r²SCAN", "starting_structure": "a calculated one from the Materials Project"}, "ground_state": {"method": "r²SCAN", "program": "dft", "energy_above_hull_meV_per_atom": 33, "magnetic_order": "none"}, "notes_on_the_results": {"notes": ["Every transition is moved up by 0.65 eV, which makes the least direct gap 3.79 eV, as in HSE06. The band gap in HSE06 is 3.74 eV, and without phonons nothing is absorbed between the two.", "The transition across r²SCAN's least direct gap, at Γ, is weak: its Kane energy 2|p|²/m is 0.48 eV, as a mean over polarisations (0.00 along a, 0.00 along b and 1.4 along c). The first transition at that point whose mean Kane energy is 1 eV or more lies 0.17 eV higher.", "The polarisations' onsets lie close together: their spread, from where one reaches 1 per μm to where all do, is 0.05 eV.", "Up to 11 eV, the mean ε₂, smoothed, has a peak of 9.3 at 7.5 eV."]}, "run_times": {"this_property": ["HSE06 single point with band energies (22 atoms, 12 k-points, bands at 5 k-points): 51 s on 16 vCPUs (AMD EPYC).", "r²SCAN single point with independent-particle optics, 2 runs (22 atoms, 48 k-points): 52 s (1 k-point for the optics, 42 empty bands) and 11 min (91 empty bands) on 4 vCPUs (AMD EPYC).", "Together these used 61 vCPU-minutes."]}}